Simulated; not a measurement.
{"formula": "HfC", "space_group": "Fm-3m", "property": "relaxed structure and ground state", "method": {"name": "AM05", "program": "VASP 6.6.1", "in_general": "The crystal is relaxed with density functional theory in VASP, a plane-wave PAW code, using AM05, a GGA functional, with spin. DFT starts from a learned potential's guess (PET-MAD or PET-OMat) where that lies near the starting structure, and from the starting structure too where the guess goes far. A few collinear magnetic orders are tried wherever a moment survives, and the relaxation keeps the starting symmetry unless such an order lowers it. All this is at 0 K, for perfectly ordered crystals, without zero-point energy, spin–orbit coupling, a Hubbard U or long-range dispersion forces. VASP gives the energies, forces and stresses, and our own optimiser moves the atoms and the cell, with the stress corrected for the finite cutoff."}, "values": {"volume_Å3_per_atom": 12.22, "density_g_per_cm3": 12.95, "band_gap_eV": 0.0, "magnetic_order": "none"}, "structure": {"cell": {"a": 4.606}, "sites": [["Hf", "4a", 0, 0, 0], ["C", "4b", 0.5, 0.5, 0.5]], "relaxed_in": "AM05", "starting_structure": "a calculated one from the Materials Project", "before_relaxation": {"space_group": "Fm-3m", "cell": {"a": 4.634}, "sites": [["Hf", "4a", 0, 0, 0], ["C", "4b", 0.5, 0.5, 0.5]]}}, "notes_on_the_results": {"notes": ["Relaxed HfC: space group Fm-3m, 2 atoms in the primitive cell, 12.22 Å³ per atom, 12.95 g/cm³", "Neighbours: Hf has 6 C at 2.30 Å and 12 Hf at 3.26 Å [HfC₆ octahedron]. C has 6 Hf at 2.30 Å.", "Elemental C couldn't be calculated in AM05, so there is no formation energy.", "Magnetism: no moments. No lower state came from starting with parallel spins.", "Band gap (AM05): none, so it is a metal. Its electrons could fill whole bands, but these overlap the next by at least 1.49 eV. The density of states at the Fermi level, averaged over about 0.1 eV, is 0.14 per eV per atom."]}, "run_times": {"this_calculation": ["VASP, AM05 single point, 3 runs (2 atoms, light settings): from 9 s (6×6×6 k-mesh, spin-polarised) to 13 s (12×12×12 k-mesh) on 16 vCPUs, summing to 32 s.", "The learned potential PET-OMat, finite-difference Hessian to precondition DFT's relaxation, 2 runs (2 atoms): 9 s each on 4 vCPUs (AMD EPYC).", "VASP, AM05 relaxation, 2 runs (2 atoms, 3 steps): 25 s (12×12×12 k-mesh) and 27 s (16×16×16 k-mesh) on 16 vCPUs.", "VASP, AM05 single point with band energies (2 atoms, 12×12×12 k-mesh, bands at 145 k-points): 16 s on 16 vCPUs (AMD EPYC).", "Together these used 28 vCPU-minutes."]}}